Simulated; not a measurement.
{"formula": "Cs4La3BiS8", "space_group": "R-3m", "property": "relaxed structure and formation energy", "method": {"name": "r²SCAN+rVV10", "program": "dft"}, "notes": ["A learned potential took the relaxation's first steps, and DFT finished it. No distortion of lower symmetry was looked for, except any that an order of spins or orbitals brings, so the crystal may be unstable against one.", "The values with spin–orbit coupling rest on a further run, with no atom moved. All the others leave it out. In our tests on four compounds of Pb, formation energies lay 0.12 eV per atom below measured enthalpies on average without the coupling, and 0.03 below with it.", "The hull is built from a list of measured and predicted phases of these elements, in the same method. Most of those were relaxed by a learned potential and then loosely by DFT, which in a few left the potential's cell as it was.", "Without spin–orbit coupling, which lowers free atoms of Tl, Pb, Bi and Po, the cohesive energy is too high.", "A label such as Cs1 counts that element's sites, in the structure's order.", "The formation energy is relative to bcc Cs, double hcp La, rhombohedral Bi and orthorhombic S₈.", "Our list of phases has no other structure of this formula, so none was compared.", "Without spin–orbit coupling, the gap in r²SCAN+rVV10 of a compound of Pb, Bi or Po can be far wider than the real one, as it is in PbTe and Bi₂Te₃.", "With spin–orbit coupling a gap in r²SCAN+rVV10 is usually too narrow, so it needn't be nearer the real one than the gap without."], "caution": "Some of these results are doubtful; see the notes after them.", "structure": {"cell": {"a": 8.545, "c": 24.095}, "sites": [["Cs", "3a", 0, 0, 0], ["Cs", "9e", 0.5, 0, 0], ["La", "9d", 0.5, 0, 0.5], ["Bi", "3b", 0, 0, 0.5], ["S", "6c", 0, 0, 0.23], ["S", "18h", 0.1647, 0.8353, 0.5633]], "relaxed_in": "r²SCAN+rVV10", "before_relaxation": {"source": "a calculated one from the Alexandria database", "space_group": "R-3m", "cell": {"a": 8.634, "c": 24.232}, "sites": [["Cs", "3a", 0, 0, 0], ["Cs", "9e", 0.5, 0, 0], ["La", "9d", 0.5, 0, 0.5], ["Bi", "3b", 0, 0, 0.5], ["S", "6c", 0, 0, 0.2288], ["S", "18h", 0.1648, 0.8352, 0.5626]]}}, "values": {"formation_energy_eV_per_atom": -1.879, "energy_above_hull_meV_per_atom": 2, "cohesive_energy_eV_per_atom": 4.56, "band_gap_eV": 2.64, "density_g_per_cm3": 4.62, "volume_Å3_per_atom": 31.74, "magnetic_order": "none", "formation_energy_with_spin_orbit_eV_per_atom": -1.857, "band_gap_with_spin_orbit_eV": 2.4, "dimensions_of_bonding": 3, "is_polar": false, "nearest_neighbours_Å": {"Bi–S": 2.88, "La–S": 2.9, "Cs–S": 3.5}, "neighbours": {"Cs1": "6 S at 3.53 Å [CsS₆ octahedron, angles 76 to 104°]", "Cs2": "6 S at 3.50 Å", "La": "6 S (2 at 2.90 and 4 at 2.91 Å) [LaS₆ octahedron, angles 84 to 96°]", "Bi": "6 S at 2.88 Å [BiS₆ octahedron, angles 86 to 94°]", "S1": "3 La at 2.90 Å and 3 Cs at 3.50 Å", "S2": "1 Bi at 2.88 Å, 2 La at 2.91 Å and 3 Cs (2 at 3.50 and 1 at 3.53 Å)"}, "lowest_mixture_of_other_formulas": [{"formula": "CsLaS2", "space_group": "P6_3/mmc", "share_of_atoms": 0.75, "formation_energy_eV_per_atom": -2.196, "structure_is_by_analogy": true}, {"formula": "CsBiS2", "space_group": "R-3m", "share_of_atoms": 0.25, "formation_energy_eV_per_atom": -0.935, "structure_is_by_analogy": true}], "energy_above_that_mixture_meV_per_atom": 2}, "notes_on_the_results": {"notes": ["Through its 6 S, La shares edges with 4 La and 2 Bi. Through its 6 S, Bi shares edges with 6 La. That count leaves out Cs.", "No moments survive from a start with parallel spins.", "Whether the band gap is direct is left open, since the calculated cell is nearly 4 copies of a smaller one, whose bands it folds together."], "on_the_method": {"known_error": "On compounds with a large volume per atom in our tests, it missed measured formation enthalpies by 0.06 eV per atom and volumes by 1.7% on average. Its competing phases and elements may have used any of our builds. Put on one zero, their energies agreed within 0.13 meV per atom in nine of ten, but about one magnetic run in fifty ended in another state."}}, "run_times": {"relaxation_and_ground_state": ["The learned potential PET-MAD, first guess at the structure, which DFT may not use (16 atoms): 11 s on 4 vCPUs (AMD EPYC).", "r²SCAN+rVV10 single point, 2 runs (16 atoms): 9 s (16 k-points) and 25 s (25 k-points, spin-polarised) on 4 vCPUs (Intel Xeon).", "r²SCAN+rVV10 single point (16 atoms, 108 k-points): 10 s on 16 vCPUs (Intel Xeon).", "r²SCAN+rVV10 relaxation (16 atoms, 25 k-points, 5 steps): 14 s on 16 vCPUs (Intel Xeon).", "r²SCAN+rVV10 single point with band energies, 2 runs (16 atoms, 25 k-points): 11 s (bands at 17 k-points) and 17 s (bands at 29 k-points) on 16 vCPUs (Intel Xeon).", "r²SCAN+rVV10+SOC single point with band energies, 2 runs (16 atoms, 16 k-points): 20 s (bands at 9 k-points) and 33 s (with a search for the band edges over many further k-points) on 16 vCPUs (Intel Xeon).", "Together these used 31 vCPU-minutes."]}}